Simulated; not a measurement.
{"subject": "Diffusion of one Cu adatom on one layer of pseudomorphic Zn on Cu(111)", "series": ["Adatoms on one layer of pseudomorphic Zn on Cu(111), in which the adatom changes", "Cu adatoms on Cu(111), with a pseudomorphic cap beneath them, in which the cap changes"], "substrate": "The cell has Cu₄₈Zn₁₆ and one adatom, in 10.07 × 10.07 Å at 60°, and is 21.7 Å high. It was cut from the fcc crystal (a = 3.561 Å in r²SCAN+rVV10), with close-packed rows along x, and its lowest 32 atoms are held. The added element's arrangement is a chosen model, begun on the sites that continue the metal's own stacking, and wasn't compared with others, such as mixed, clustered or misfitted ones. The clean slab was relaxed in each semilocal method, also from one random shake, which found nothing lower by over 0.02 eV. No other reconstruction was tried, whatever the real face does.", "method": {"r²SCAN+rVV10": "Plane-wave PAW in the DFT code, with a cutoff of 450 eV (the middle of a smooth one), 3 × 3 k-points centred on Γ, Gaussian smearing of 0.15 eV extrapolated to zero, and a dipole correction. Sites and saddles were run without spin, unless a test of each found a lower magnetic state. Each site and saddle is converged to 0.03 eV/Å on DFT's own forces, and each saddle's DFT curvature along its path is negative or nearly zero, unless a doubt says otherwise. Forces had an SCF tolerance of 1e-6 eV an atom, which is looser than the default. Each energy had the default, and the program's search for lower electronic states.", "PBEsol": "Converged in the same way at its own lattice constant (+0.1%), with a cutoff of 420 eV. Its points began at r²SCAN+rVV10's, and it had no search of its own for other sites or paths.", "RPBE": "Converged in the same way at its own lattice constant (+3.2%), with a cutoff of 420 eV. Its points began at r²SCAN+rVV10's, and it had no search of its own for other sites or paths.", "search": "The learned potential PET-MAD-S v1.6.0, corrected to this case's 14 r²SCAN+rVV10 points, proposed the structures. From 6 unlike places it found 3 sites and traced 2 paths between sites, and 6 exchanges with one surface atom, of which DFT followed the lowest if it came within about 0.6 eV of the hops. Every energy here is DFT's, but which sites a saddle joins, and the stability of each point in other directions, rest on that corrected potential. An exchange that DFT didn't follow can still end far below the adatom's lowest site.", "left_out": "The energies have no zero-point or thermal part, and no spin–orbit coupling. The cell is neutral, and the surface has no defects but those named."}, "known_errors": ["No measurement on a strained, capped, alloyed or partly covered metal was compared. Against 87 measured barriers on flat faces, mostly of metals, r²SCAN+rVV10's median error is 26% (0.08 eV), more often too high than too low, which misses our mark of 20%. Between cases that share an adatom or a substrate and differ by over 0.1 eV, it has the right order in 169 of 186 pairs, with a mean error of 47% of the mean difference. The measurements have errors too, and those of different laboratories sometimes differ severalfold. On the 67 that all three have, the median errors are 25% in r²SCAN+rVV10, 26% in PBEsol and 19% in RPBE.", "Against 26 measured adsorption energies of metal atoms, nearly all on metals, r²SCAN+rVV10's median error is 26% (0.53 eV; always guessing the measured median gives 15%), and it binds too strongly in 21. That misses our mark of 10%.", "A harder search from other starts, begun on another potential, was made for 24 random cases of this sort. It changed none of 31 barriers by over 0.03 eV, and 2 more had a value in only one of the searches. Rearranged structures are only met by chance, and it met one over 0.1 eV below the usual search's lowest in 1 of those cases. In one its lowest site was 1.6 eV (20%) higher.", "In 15 random cases on flat metals, two more layers with a finer k-mesh and more vacuum changed barriers by a mean of 0.01 eV (2% of their mean size) and at most 0.03 eV, and adsorption energies by a mean of 0.04 eV (1% or less of their mean size) and at most 0.14 eV. In 1 case the larger cell gave no barrier. In one more the two cells' lowest sites were unlike structures, 2.8 eV apart.", "In 11 random cases on flat metals, a wider cell changed barriers by a mean of 0.01 eV (3% of their mean size) and at most 0.07 eV, and adsorption energies by a mean of 0.04 eV (1% of their mean size) and at most 0.11 eV. In one more the two cells' lowest sites were unlike structures, 1.1 eV apart."], "meanings": "An adsorption energy is from the clean slab and the free atom, and is negative where the atom binds. A barrier for hopping is the highest saddle on the lowest route that was found from the adatom's lowest site to a copy of it, less that site's energy. A structure counts as rearranged, and not as a site, if an atom of the slab has left its place, or if the adatom lies over 2 Å below where it would touch the slab from above (by covalent radii).", "energies_eV": {"barrier for hopping, in the easiest direction": {"r²SCAN+rVV10": 0.016, "PBEsol": 0.019, "RPBE": 0.051}, "adsorption energy": {"r²SCAN+rVV10": -2.73, "PBEsol": -2.698, "RPBE": -1.97}}, "agreement_between_methods": ["The barrier for hopping spans 0.035 eV among these 3 methods, or 122% of their mean size.", "The adsorption energy spans 0.760 eV among these 3 methods, or 31% of their mean size.", "They agree on the sign of each energy that more than one of them gives."], "rates_per_second": {"about": "At 25, 100, 250 and 400 °C, for crossing one copy of that saddle from the site that its barrier counts from, by transition-state theory with no tunnelling or recrossing. Every method takes r²SCAN+rVV10's prefactors, which treat the adatom alone, on a held slab, as a quantum harmonic oscillator. The prefactors haven't been checked against measurements, and an error of 0.1 eV in a barrier changes a rate 49-fold at 25 °C and 5.6-fold at 400 °C.", "hopping, in the easiest direction": {"prefactor": "1.9e12, 1.9e12, 1.9e12, 1.9e12 (from vibrations of 1.7, 3.3 and 5.6 THz at the site, and 3.0 and 5.6 THz across the saddle)", "note": "The barrier is under 3 kT from 25 °C in r²SCAN+rVV10, PBEsol and RPBE. The motion is then no longer by separate hops, and the rate is only a scale.", "r²SCAN+rVV10": "1.0e12, 1.2e12, 1.3e12, 1.4e12", "PBEsol": "9.1e11, 1.1e12, 1.3e12, 1.4e12", "RPBE": "2.6e11, 3.9e11, 6.2e11, 7.9e11", "fastest_over_slowest": "3.9, 3, 2.2, 1.8"}}, "routes_in_r²SCAN+rVV10": {"barrier for hopping, in the easiest direction": "Routes of this height span the whole plane. On the corrected potential one of them has 4 moves, of 0.7, 0.7, 0.7 and 0.8 Å, and advances by (-2.5, 0.0) Å."}, "sites_and_saddles_in_r²SCAN+rVV10": {"lowest site": {"place": "a bridge", "nearest_neighbours_A": "2 Zn at 2.33, 1 Zn at 2.57, 1 Zn at 2.66", "height_over_the_clean_slab's_outermost_atom_A": 1.68, "most_displaced_atom_of_the_slab": "Zn, by 0.25 Å", "adatom's_Bader_charge_e": -0.04, "adatom's_Hirshfeld_moment_muB": 0.0, "change_in_the_work_function_eV": -0.44, "atoms_around_the_adatom_A": "Cu 0.00 0.00 0.00; Zn 0.76 -1.11 -1.90; Zn -0.58 1.21 -1.90; Zn -1.79 -1.04 -1.52; Zn 1.95 1.12 -1.43; Zn -0.55 -3.24 -1.69; Zn -3.08 1.14 -1.69; Zn 0.72 3.34 -1.69; Zn 3.25 -1.05 -1.69; Cu 0.71 0.41 -3.94; Zn 1.99 -3.25 -1.69; Zn -1.82 3.34 -1.69"}, "saddle of the hop": {"energy_over_the_lowest_site_eV": 0.016, "place": "0.2 Å from an hcp hollow (above an atom of the second layer)", "nearest_neighbours_A": "2 Zn at 2.35, 1 Zn at 2.43", "height_over_the_clean_slab's_outermost_atom_A": 1.7, "most_displaced_atom_of_the_slab": "Zn, by 0.18 Å", "adatom's_Bader_charge_e": -0.02, "adatom's_Hirshfeld_moment_muB": 0.0, "change_in_the_work_function_eV": -0.46, "adatom's_rough_share_of_the_motion_along_the_path": 0.69, "atoms_around_the_adatom_A": "Cu 0.00 0.00 0.00; Zn -1.12 0.89 -1.87; Zn 0.21 -1.41 -1.87; Zn 1.48 0.86 -1.72; Zn -2.31 -1.33 -1.59; Zn 0.20 3.03 -1.68; Zn 2.73 -1.35 -1.68; Cu 0.20 0.11 -3.95; Zn -3.60 0.84 -1.70; Zn -1.07 -3.54 -1.70; Zn -2.33 3.04 -1.70; Zn 1.47 -3.54 -1.70"}, "other site 1": {"energy_over_the_lowest_site_eV": 0.011, "place": "an fcc hollow (above no atom of the second layer)", "nearest_neighbours_A": "2 Zn at 2.37, 1 Zn at 2.38", "height_over_the_clean_slab's_outermost_atom_A": 1.7, "most_displaced_atom_of_the_slab": "Zn, by 0.15 Å", "adatom's_Bader_charge_e": -0.02, "adatom's_Hirshfeld_moment_muB": 0.0, "change_in_the_work_function_eV": -0.46, "atoms_around_the_adatom_A": "Cu 0.00 0.00 0.00; Zn 1.29 -0.77 -1.83; Zn -0.03 1.50 -1.83; Zn -1.33 -0.77 -1.81; Zn 2.50 1.45 -1.64; Zn -0.03 -2.93 -1.66; Zn -2.55 1.45 -1.66; Cu 1.24 0.72 -3.94"}}, "clean_surface": {"work_function_eV": {"r²SCAN+rVV10": 4.69, "PBEsol": 4.63, "RPBE": 4.29}, "top_layer's_d_band_centre_from_the_Fermi_level_eV": {"r²SCAN+rVV10": {"Zn": -7.65}}}, "free_atom": {"moment_muB": {"r²SCAN+rVV10": 1.0, "PBEsol": 1.0, "RPBE": 1.0}}, "run_times": ["r²SCAN+rVV10 relaxation of a bulk metal in the DFT code (1 atoms): 8 s on 8 vCPUs (AMD EPYC).", "r²SCAN+rVV10 relaxation of a clean slab (64 atoms): 287 s on 16 vCPUs (AMD EPYC).", "search for sites and paths on the learned potential PET-MAD-S v1.6.0 (65 atoms): 240 s on 8 vCPUs (AMD EPYC).", "r²SCAN+rVV10 single points that steer the search in the DFT code, 2 runs (65 atoms): 52 to 100 s each on 16 vCPUs (AMD EPYC).", "search for sites and paths on the learned potential PET-MAD-S v1.6.0, corrected to the DFT points so far, 6 runs (65 atoms): 230 to 465 s each on 8 vCPUs (AMD EPYC).", "r²SCAN+rVV10 points that settle a minimum, and its search for lower states, in the DFT code, 3 runs (65 atoms): 265 to 338 s each on 16 vCPUs (AMD EPYC).", "r²SCAN+rVV10 points that settle a saddle, and its search for lower states, in the DFT code, 2 runs (65 atoms): 336 to 411 s each on 16 vCPUs (AMD EPYC).", "r²SCAN+rVV10 single point of a clean slab, with the search for lower states, in the DFT code (64 atoms): 370 s on 16 vCPUs (AMD EPYC).", "r²SCAN+rVV10 states of a free atom in the DFT code (1 atoms): 31 s on 8 vCPUs (AMD EPYC).", "r²SCAN+rVV10 single points for the adatom's vibrations in the DFT code, 2 runs (65 atoms): 136 to 137 s each on 16 vCPUs (AMD EPYC).", "PBEsol relaxation of a bulk metal in the DFT code (1 atoms): 7 s on 8 vCPUs (AMD EPYC).", "PBEsol relaxation of a clean slab, 2 runs (64 atoms): 15 to 143 s each on 16 vCPUs (AMD EPYC).", "PBEsol single point of a clean slab, with the search for lower states, in the DFT code (64 atoms): 170 s on 16 vCPUs (AMD EPYC).", "PBEsol states of a free atom in the DFT code (1 atoms): 11 s on 8 vCPUs (AMD EPYC).", "PBEsol points that settle a minimum, and its search for lower states, in the DFT code, 3 runs (65 atoms): 117 to 179 s each on 16 vCPUs (AMD EPYC).", "PBEsol points that settle a saddle, and its search for lower states, in the DFT code, 2 runs (65 atoms): 202 to 261 s each on 16 vCPUs (AMD EPYC).", "RPBE relaxation of a bulk metal in the DFT code (1 atoms): 6 s on 8 vCPUs (AMD EPYC).", "RPBE relaxation of a clean slab, 2 runs (64 atoms): 15 to 155 s each on 16 vCPUs (AMD EPYC).", "RPBE single point of a clean slab, with the search for lower states, in the DFT code (64 atoms): 149 s on 16 vCPUs (AMD EPYC).", "RPBE states of a free atom in the DFT code (1 atoms): 11 s on 8 vCPUs (AMD EPYC).", "RPBE points that settle a minimum, and its search for lower states, in the DFT code, 3 runs (65 atoms): 153 to 175 s each on 16 vCPUs (AMD EPYC).", "RPBE points that settle a saddle, and its search for lower states, in the DFT code, 2 runs (65 atoms): 190 to 219 s each on 16 vCPUs (AMD EPYC)."]}